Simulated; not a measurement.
{"formula": "RbNa2MoO4", "space_group": "I-42m", "property": "magnetic ground state among collinear orders", "method": {"name": "r²SCAN+U (U = 2.7 eV on Mo)", "program": "dft", "known_error": "On oxides and halides with a U in our tests, it told rightly whether a magnet has a net moment or is an antiferromagnet in 158 of 184, missed measured ordered moments by 0.3 μB on average, and gave an order to 10 of 11 that really have none. Its competing phases and elements may have used any of our builds. Put on one zero, their energies agreed within 0.13 meV per atom in nine of ten, but about one magnetic run in fifty ended in another state."}, "notes": ["The moments are spins alone, and a site's is that within a sphere whose radius is about 0.4 of its atom's shortest bond. That holds only a third to three quarters of a 4d or 5d ion's spin.", "The gap in r²SCAN+U may be too narrow, but a U on Mo or W can also open a gap in a crystal that is really a metal.", "A U can give moments to a compound with one d electron that really has none, as it does the metal SrVO₃, and VO₂, whose ions really pair."], "caution": "Some of these results are doubtful; see the notes after them.", "values": {"magnetic_order": "antiferromagnetic", "kind_of_order_is_decided_in_this_method": true, "net_moment_μB_per_formula_unit": 0.0, "site_moments_μB": {"Mo": [0.47, -0.47], "O": [0.03, -0.03]}, "list_of_orders": [{"order": "the ground state's order (spins opposed in all of the Mo–Mo pairs at 5.66 Å and none at 5.90 Å)", "energy_meV_per_magnetic_atom": -1.4}, {"order": "spins opposed in half of the Mo–Mo pairs at 5.66 Å and half at 5.90 Å", "energy_meV_per_magnetic_atom": -0.7}, {"order": "spins opposed in half of the Mo–Mo pairs at 5.66 Å and all at 5.90 Å", "energy_meV_per_magnetic_atom": -0.7}, {"order": "parallel spins", "energy_meV_per_magnetic_atom": 0}]}, "structure": {"cell": {"a": 5.9, "c": 7.661}, "sites": [["Rb", "2a", 0, 0, 0], ["Na", "4d", 0, 0.5, 0.25], ["Mo", "2b", 0, 0, 0.5], ["O", "8i", 0.1758, 0.1758, 0.3539]], "relaxed_in": "r²SCAN+U (U = 2.7 eV on Mo)", "starting_structure": "a calculated one from the Alexandria database"}, "ground_state": {"method": "r²SCAN+U", "program": "dft", "energy_above_hull_meV_per_atom": 50}, "notes_on_the_results": {"notes": ["By their coarse meshes of k-points, the list's energies can be several meV off.", "Spins are opposed in all of the Mo–Mo pairs at 5.66 Å and in none at 5.90 Å. The spins form alternating (001) layers, 3.8 Å apart.", "This is the lowest state found from five collinear starts. The list's distances and energies, per Mo, are from rougher runs with fewer k-points, on the structure relaxed from parallel spins. With the full k-points, and relaxed only where that promised a gain, this state lies 1.4 meV per Mo below parallel spins. Relaxing this order promised next to no gain, so its structure is the one to which the parallel start relaxed. The list leaves out the state without moments, which lies at +663.", "The electrons with a U may settle in several states, and this is the lowest that a search found in this cell."]}}